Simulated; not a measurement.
{"formula": "CoIn3", "space_group": "P4_2/mnm", "property": "electron–phonon coupling and superconductivity", "method": {"name": "Harmonic phonons and their coupling to the electrons by linear response in r²SCAN, without spin–orbit coupling, and then the isotropic Eliashberg equations, with an assumed μ* of 0.13, the conventional value (arXiv:cond-mat/9604124), which we take at the phonons' root mean square energy", "program": "dft", "known_error": "In our tests on 39 superconductors it gave 0.3 to 5.5 times the measured transition temperature, and typically 1.3 times, on 20 its λ was typically 1.5 times the value inferred from experiment, and a few metals that hardly superconduct, or don't, got transitions of up to 12 K."}, "notes": ["The mesh of phonons stands for a supercell 12 Å wide. The electrons' smearing of 0.4 eV, with which the phonons were calculated, can hide a weak charge-density wave. For the sums over the Fermi surface, the phonons and their coupling were interpolated onto a much denser mesh.", "A transition temperature of zero means that none was found down to 0.1 K."], "caution": "The crystal's structure or ground state is in some doubt; see the notes after the results.", "values": {"electron_phonon_coupling_lambda": 0.2, "lambda_by_the_element_that_moves": {"Co": 0.03, "In": 0.17}, "three_lowest_branches_share_of_lambda_percent": 14, "most_strongly_coupled_share_of_the_zone_that_gives_half_of_lambda_percent": 39, "superconducting_temperature_K": 0.0, "superconducting_temperature_at_other_mu_star_K": {"0.10": 0, "0.16": 0}, "superconducting_temperature_anisotropic_K": 0.0, "sommerfeld_coefficient_with_phonon_enhancement_mJ_per_K2_per_mol_of_formula_units": 2.5, "states_of_both_spins_at_fermi_level_per_eV_per_atom": 0.22, "plasma_energy_eV": 2.3, "root_mean_square_fermi_speed_1e6_m_per_s": 0.43, "coupling_weighted_logarithmic_mean_phonon_energy_meV": 11, "coupling_weighted_root_mean_square_phonon_energy_meV": 14, "lambda_times_mean_square_phonon_energy_meV2": 39, "phonon_energy_below_which_half_of_lambda_lies_meV": 11, "highest_phonon_energy_meV": 30}, "structure": {"cell": {"a": 6.808, "c": 7.074}, "sites": [["Co", "4f", 0.1529, 0.1529, 0], ["In", "4c", 0, 0.5, 0], ["In", "8j", 0.3458, 0.3458, 0.2581]], "relaxed_in": "r²SCAN", "starting_structure": "a measured one from the Crystallography Open Database"}, "ground_state": {"method": "r²SCAN", "program": "dft", "energy_above_hull_meV_per_atom": 0, "magnetic_order": "none"}, "notes_on_the_results": {"notes": ["With an eighth of the points on the mesh for the Fermi surface, λ comes out 3% lower. The full mesh's density of states is within 3% of the converged one. The phonons' own mesh wasn't refined. At q = (0, 0, 0.5), q = (0.5, 0, 0) and q = (0.5, 0.5, 0.5) in the reciprocal axes of the cell that is given, where a distortion would double the primitive cell, the phonons are merely interpolated, so an instability there could be missed.", "The remaining notes are on the crystal's structure and ground state.", "Learned potentials relaxed some other structures of this formula and put them higher, and DFT didn't calculate them, so one may still be lower."]}, "run_times": {"this_property": ["r²SCAN single point, 2 runs (16 atoms): 7 s (36 k-points) and 35 s (250 k-points) on 4 vCPUs.", "r²SCAN relaxation (16 atoms, 128 k-points, 3 steps): 36 s on 4 vCPUs (Intel Xeon Platinum 8259CL).", "r²SCAN DFPT electron–phonon coupling with its ground state, Boltzmann resistivity and Eliashberg equations (16 atoms, 108 k-points, 4-point q-mesh, 2,048-point fine k- and q-mesh): 56 min on 60 vCPUs (AMD EPYC).", "Together these used 56 vCPU-hours."]}}